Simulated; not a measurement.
{"formula": "C2H5KN3O4PS", "space_group": "P-1", "property": "vacancy", "of": {"defect": "P vacancy", "charge": 0}, "method": {"name": "r²SCAN+rVV10 supercell, relaxed in a fixed cell", "program": "dft", "known_error": "In 25 pure metals the vacancy's energy was 0.3 eV from the measured one on average and up to 1.1 eV off, and five vacancies other than O's in compounds with a gap were 0.2 to 1.1 eV too low; no alloy or metallic compound was checked, and of magnetic compounds only two oxides, whose O vacancies were 0.3 and 0.9 eV too high."}, "notes": ["It is in a supercell of 102 atoms that repeats every 10.0 Å.", "In the compound the chemical potential of P is at most its element's, and wherever it is lower, the vacancy costs less by as much.", "Only the neutral defect was calculated, though in a crystal with a gap a charged one may cost less.", "The remaining notes are on the crystal's structure and ground state.", "The gap in r²SCAN+rVV10 is typically 20 to 30% too narrow, by our tests."], "structure": {"cell": {"a": 5.978, "b": 6.793, "c": 10.458, "alpha": 87.25, "beta": 78, "gamma": 77.06}, "sites": [["K", "2i", 0.0198, 0.1759, 0.1774], ["C", "2i", 0.2878, 0.498, 0.3558], ["C", "2i", 0.3309, 0.7847, 0.4787], ["P", "2i", 0.4289, 0.2651, 0.769], ["O", "2i", 0.19, 0.355, 0.3599], ["O", "2i", 0.259, 0.8829, 0.5814], ["O", "2i", 0.3878, 0.7945, 0.9157], ["O", "2i", 0.4078, 0.8861, 0.1632], ["N", "2i", 0.2163, 0.6408, 0.4538], ["N", "2i", 0.4698, 0.5202, 0.2588], ["N", "2i", 0.4767, 0.1942, 0.6109], ["H", "2i", 0.067, 0.6329, 0.5226], ["H", "2i", 0.3845, 0.8009, 0.0094], ["H", "2i", 0.3932, 0.0842, 0.5918], ["H", "2i", 0.4568, 0.9093, 0.8811], ["H", "2i", 0.4846, 0.5895, 0.8133], ["S", "2i", 0.0966, 0.3173, 0.8498]], "relaxed_in": "r²SCAN+rVV10", "starting_structure": "a calculated one from the Materials Project"}, "values": {"formation_energy_with_its_atom_put_in_its_element_eV": 5.04, "the_same_with_no_atom_moved_eV": 12.53, "element_as": "black P (space group Cmce; measured enthalpies usually start from red P or else from white P, which lies higher)", "change_of_net_moment_muB": 1.0}, "ground_state": {"method": "r²SCAN+rVV10", "program": "dft", "energy_above_hull_meV_per_atom": 83, "magnetic_order": "none"}, "notes_on_the_results": {"notes": ["Relaxing moves the nearest atoms: 1 O by 0.16 Å inwards; 2 N by 0.07 Å outwards on average. That counts only the distance from the site, and the whole move is up to 0.63 Å. The distances that shorten by 0.4 Å or more, to under 3.6 Å, are 1 O–S from 2.95 to 1.53 Å, 1 N–S from 3.03 to 1.68 Å, 1 N–S from 3.02 to 2.27 Å, 1 C–S from 4.27 to 2.76 Å, 1 H–S from 3.23 to 2.30 Å, 1 C–S from 4.27 to 3.01 Å and 11 more, which may include new bonds. One further S atom moves by 1.5 Å.", "The crystal's gap in r²SCAN+rVV10 is 4.24 eV, and the vacancy leaves 1.0 electrons in it, about 1.8 eV above the valence band, and 1.0 empty states in it, about 3.1 eV above the valence band.", "A learned potential (PET-OMat) gave DFT its first guess. It also pushed the atoms around this vacancy to look for other minima, and the lowest that it reached in that way led DFT to the same energy as another starting structure. Ten further starting structures for DFT had a new bond or two between the vacancy's anions, or one anion moved into the empty site. Those gave no clearly lower form. Also relaxed: the same site from the undistorted crystal, 0.74 eV higher (its largest move is O's 1.76 Å, its shortest new contact is N–N at 1.41 Å and its highest filled level lies about 1.6 eV above the valence band); the same site from a starting structure with bonded anions, 1.49 eV higher (its largest move is S's 1.45 Å, its shortest new contact is N–O at 1.34 Å and its highest filled level lies about 1.2 eV above the valence band); the same site from a starting structure with bonded anions, 1.53 eV higher (its largest move is N's 1.04 Å, its shortest new contact is N–O at 1.33 Å and its highest filled level lies about 1.2 eV above the valence band); the same site from a starting structure with an anion in the empty site, 2.01 eV higher; the same site from a starting structure with an anion in the empty site, 2.07 eV higher; the same site from a starting structure with an anion in the empty site, 2.35 eV higher."]}, "run_times": {"this_property": ["The learned potential PET-OMat, relaxations of a supercell with a vacancy (101 atoms, 1 defect position): 5.4 min on 16 vCPUs (AMD EPYC).", "r²SCAN+rVV10 relaxation in a fixed cell, 27 runs (8 k-points): from 39 s (102 atoms, 8 steps) to 2.8 min (101 atoms, spin-polarised, 7 steps) on 16 vCPUs, summing to 32 min.", "r²SCAN+rVV10 single point, 30 runs: from 14 s (34 atoms, 24 k-points) to 2.9 min (101 atoms, 18 k-points, spin-polarised) on 16 vCPUs, summing to 22 min.", "Together these used 16 vCPU-hours.", "Its runs, timed or not, include those on the perfect crystal, but not any shared ones behind its element's energy."]}}